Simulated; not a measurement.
{"series": "Ions by the loss of Me from MHMeCl, in the gas", "what_changes": "the central atom, M", "about": "These values are gathered from the members' own records, and the series may have further members that aren't given here. A pair of members is compared in the methods that have both. The methods disagree on it if two put it in opposite orders, each by more than any stated margin, and it's otherwise too close to tell if one is within that margin. Signs are counted likewise. A percentage is null where the mean size is within the margin. Agreement between methods doesn't show that they're right.", "quantities": [{"quantity": "the threshold at 0 K of dissociative attachment, with the electron on what is lost, in eV", "methods_and_checks": ["A threshold is the least energy that an electron has to bring for the parts at rest, with no barrier or resonance calculated, and a negative one means that the step gives out energy. Single points in PySCF, in a triple-zeta basis with diffuse functions (quadruple zeta for CCSD(T)), on ωB97X-D3(BJ) structures, with a shared spin–orbit shift and, unless the value is vertical, zero-point energy. A member may never have been made. Each ion has the lowest form that any start reached. Other isomers weren't searched for, and may lie lower. Thresholds of attachment aren't checked against measurements."], "members": [{"member": "e⁻ + BHMeCl → BHCl + CH3⁻", "ωB97M-V": 4.53, "PBE0-D3(BJ)": 4.49, "r²SCAN-D4": 4.31, "B2GP-PLYP-D3(BJ)": 4.47, "CCSD(T)": 4.41}, {"member": "e⁻ + AlHMeCl → AlHCl + CH3⁻", "ωB97M-V": 3.56, "PBE0-D3(BJ)": 3.46, "r²SCAN-D4": 3.38, "B2GP-PLYP-D3(BJ)": 3.5, "CCSD(T)": 3.48}, {"member": "e⁻ + GaHMeCl → GaHCl + CH3⁻", "ωB97M-V": 3.15, "PBE0-D3(BJ)": 3.18, "r²SCAN-D4": 3.07, "B2GP-PLYP-D3(BJ)": 3.21, "CCSD(T)": 3.18}, {"member": "e⁻ + InHMeCl → InHCl + CH3⁻", "ωB97M-V": 2.68, "PBE0-D3(BJ)": 2.67, "r²SCAN-D4": 2.54, "B2GP-PLYP-D3(BJ)": 2.68, "CCSD(T)": 2.65}, {"member": "e⁻ + SiHMeCl → SiHCl + CH3⁻", "ωB97M-V": 2.29, "PBE0-D3(BJ)": 2.68, "r²SCAN-D4": 2.72, "B2GP-PLYP-D3(BJ)": 2.51, "CCSD(T)": 2.36}, {"member": "e⁻ + GeHMeCl → GeHCl + CH3⁻", "ωB97M-V": 1.67, "PBE0-D3(BJ)": 1.9, "r²SCAN-D4": 1.9, "B2GP-PLYP-D3(BJ)": 1.81, "CCSD(T)": 1.7}], "agreement": {"margin": 0.05, "all methods": {"on_each_member's_sign": {"agree": 6, "disagree": 0}, "on_each_pair's_order": {"agree": 14, "disagree": 1}}, "PBE0-D3(BJ) against ωB97M-V": {"on_each_member's_sign": {"agree": 6, "disagree": 0}, "on_each_pair's_order": {"agree": 14, "disagree": 0, "too_close_to_tell": 1}, "mean_difference": 0.0833, "mean_absolute_difference_as_percent_of_the_mean_size": 4.5, "mean_absolute_difference_in_changes_between_members_as_percent_of_their_mean_size": 17.8}, "r²SCAN-D4 against ωB97M-V": {"on_each_member's_sign": {"agree": 6, "disagree": 0}, "on_each_pair's_order": {"agree": 14, "disagree": 1}, "mean_difference": 0.00667, "mean_absolute_difference_as_percent_of_the_mean_size": 7.2, "mean_absolute_difference_in_changes_between_members_as_percent_of_their_mean_size": 24.4}, "B2GP-PLYP-D3(BJ) against ωB97M-V": {"on_each_member's_sign": {"agree": 6, "disagree": 0}, "on_each_pair's_order": {"agree": 15, "disagree": 0}, "mean_difference": 0.05, "mean_absolute_difference_as_percent_of_the_mean_size": 3.0, "mean_absolute_difference_in_changes_between_members_as_percent_of_their_mean_size": 11.1}, "CCSD(T) against ωB97M-V": {"on_each_member's_sign": {"agree": 6, "disagree": 0}, "on_each_pair's_order": {"agree": 15, "disagree": 0}, "mean_difference": -0.0167, "mean_absolute_difference_as_percent_of_the_mean_size": 2.0, "mean_absolute_difference_in_changes_between_members_as_percent_of_their_mean_size": 7.2}}}, {"quantity": "the threshold at 0 K of dissociative ionisation, in eV", "methods_and_checks": ["A threshold is the least energy that an electron has to bring for the parts at rest, with no barrier or resonance calculated, and a negative one means that the step gives out energy. Single points in PySCF, in a triple-zeta basis with diffuse functions (quadruple zeta for CCSD(T)), on ωB97X-D3(BJ) structures, with a shared spin–orbit shift and, unless the value is vertical, zero-point energy. A member may never have been made. Each ion has the lowest form that any start reached. Other isomers weren't searched for, and may lie lower. The check that follows covers only the members that are marked as within it. On 16 measured thresholds of dissociative ionisation (of halomethanes, three hydrides and three carbonyls), ωB97M-V is off by a mean of 0.25 eV (2.1%), which passes the limit of 3% that was set beforehand, as do its trends."], "members": [{"member": "e⁻ + BHMeCl → BHCl⁺ + CH3 + 2 e⁻", "ωB97M-V": 12.02, "PBE0-D3(BJ)": 12.12, "r²SCAN-D4": 11.95, "B2GP-PLYP-D3(BJ)": 11.95, "CCSD(T)": 12.01}, {"member": "e⁻ + AlHMeCl → AlHCl⁺ + CH3 + 2 e⁻", "ωB97M-V": 10.93, "PBE0-D3(BJ)": 10.93, "r²SCAN-D4": 10.83, "B2GP-PLYP-D3(BJ)": 10.86, "CCSD(T)": 10.95}, {"member": "e⁻ + GaHMeCl → GaHCl⁺ + CH3 + 2 e⁻", "ωB97M-V": 10.7, "PBE0-D3(BJ)": 10.67, "r²SCAN-D4": 10.62, "B2GP-PLYP-D3(BJ)": 10.66, "CCSD(T)": 10.76}, {"member": "e⁻ + InHMeCl → InHCl⁺ + CH3 + 2 e⁻", "ωB97M-V": 10.08, "PBE0-D3(BJ)": 10.0, "r²SCAN-D4": 9.92, "B2GP-PLYP-D3(BJ)": 10.01, "CCSD(T)": 10.09}, {"member": "e⁻ + SiHMeCl → SiHCl⁺ + CH3 + 2 e⁻", "ωB97M-V": 11.48, "PBE0-D3(BJ)": 11.6, "r²SCAN-D4": 11.48, "B2GP-PLYP-D3(BJ)": 11.48, "CCSD(T)": 11.58}, {"member": "e⁻ + GeHMeCl → GeHCl⁺ + CH3 + 2 e⁻", "ωB97M-V": 11.08, "PBE0-D3(BJ)": 11.11, "r²SCAN-D4": 11.01, "B2GP-PLYP-D3(BJ)": 11.07, "CCSD(T)": 11.18}], "agreement": {"margin": 0.05, "all methods": {"on_each_member's_sign": {"agree": 6, "disagree": 0}, "on_each_pair's_order": {"agree": 15, "disagree": 0}}, "PBE0-D3(BJ) against ωB97M-V": {"on_each_member's_sign": {"agree": 6, "disagree": 0}, "on_each_pair's_order": {"agree": 15, "disagree": 0}, "mean_difference": 0.0233, "mean_absolute_difference_as_percent_of_the_mean_size": 0.5, "mean_absolute_difference_in_changes_between_members_as_percent_of_their_mean_size": 11.6}, "r²SCAN-D4 against ωB97M-V": {"on_each_member's_sign": {"agree": 6, "disagree": 0}, "on_each_pair's_order": {"agree": 15, "disagree": 0}, "mean_difference": -0.08, "mean_absolute_difference_as_percent_of_the_mean_size": 0.7, "mean_absolute_difference_in_changes_between_members_as_percent_of_their_mean_size": 7.4}, "B2GP-PLYP-D3(BJ) against ωB97M-V": {"on_each_member's_sign": {"agree": 6, "disagree": 0}, "on_each_pair's_order": {"agree": 15, "disagree": 0}, "mean_difference": -0.0433, "mean_absolute_difference_as_percent_of_the_mean_size": 0.4, "mean_absolute_difference_in_changes_between_members_as_percent_of_their_mean_size": 4.6}, "CCSD(T) against ωB97M-V": {"on_each_member's_sign": {"agree": 6, "disagree": 0}, "on_each_pair's_order": {"agree": 15, "disagree": 0}, "mean_difference": 0.0467, "mean_absolute_difference_as_percent_of_the_mean_size": 0.5, "mean_absolute_difference_in_changes_between_members_as_percent_of_their_mean_size": 7.1}}}, {"quantity": "the threshold at 0 K of dissociative attachment, with the electron on what remains, in eV", "methods_and_checks": ["A threshold is the least energy that an electron has to bring for the parts at rest, with no barrier or resonance calculated, and a negative one means that the step gives out energy. Single points in PySCF, in a triple-zeta basis with diffuse functions (quadruple zeta for CCSD(T)), on ωB97X-D3(BJ) structures, with a shared spin–orbit shift and, unless the value is vertical, zero-point energy. A member may never have been made. Each ion has the lowest form that any start reached. Other isomers weren't searched for, and may lie lower. Thresholds of attachment aren't checked against measurements."], "members": [{"member": "e⁻ + BHMeCl → BHCl⁻ + CH3", "ωB97M-V": 3.85, "PBE0-D3(BJ)": 3.9, "r²SCAN-D4": 3.75, "B2GP-PLYP-D3(BJ)": 3.89, "CCSD(T)": 3.75}, {"member": "e⁻ + AlHMeCl → AlHCl⁻ + CH3", "ωB97M-V": 1.97, "PBE0-D3(BJ)": 1.89, "r²SCAN-D4": 1.86, "B2GP-PLYP-D3(BJ)": 1.98, "CCSD(T)": 1.91}, {"member": "e⁻ + GaHMeCl → GaHCl⁻ + CH3", "ωB97M-V": 1.21, "PBE0-D3(BJ)": 1.22, "r²SCAN-D4": 1.1, "B2GP-PLYP-D3(BJ)": 1.26, "CCSD(T)": 1.25}, {"member": "e⁻ + InHMeCl → InHCl⁻ + CH3", "ωB97M-V": 0.54, "PBE0-D3(BJ)": 0.49, "r²SCAN-D4": 0.33, "B2GP-PLYP-D3(BJ)": 0.46, "CCSD(T)": 0.47}, {"member": "e⁻ + SiHMeCl → SiHCl⁻ + CH3", "ωB97M-V": 1.3, "PBE0-D3(BJ)": 1.32, "r²SCAN-D4": 1.22, "B2GP-PLYP-D3(BJ)": 1.35, "CCSD(T)": 1.28}, {"member": "e⁻ + GeHMeCl → GeHCl⁻ + CH3", "ωB97M-V": 0.47, "PBE0-D3(BJ)": 0.49, "r²SCAN-D4": 0.34, "B2GP-PLYP-D3(BJ)": 0.5, "CCSD(T)": 0.47}], "agreement": {"margin": 0.05, "all methods": {"on_each_member's_sign": {"agree": 6, "disagree": 0}, "on_each_pair's_order": {"agree": 13, "disagree": 0, "too_close_to_tell": 2}}, "PBE0-D3(BJ) against ωB97M-V": {"on_each_member's_sign": {"agree": 6, "disagree": 0}, "on_each_pair's_order": {"agree": 14, "disagree": 0, "too_close_to_tell": 1}, "mean_difference": -0.005, "mean_absolute_difference_as_percent_of_the_mean_size": 2.5, "mean_absolute_difference_in_changes_between_members_as_percent_of_their_mean_size": 4.1}, "r²SCAN-D4 against ωB97M-V": {"on_each_member's_sign": {"agree": 6, "disagree": 0}, "on_each_pair's_order": {"agree": 14, "disagree": 0, "too_close_to_tell": 1}, "mean_difference": -0.123, "mean_absolute_difference_as_percent_of_the_mean_size": 7.9, "mean_absolute_difference_in_changes_between_members_as_percent_of_their_mean_size": 3.5}, "B2GP-PLYP-D3(BJ) against ωB97M-V": {"on_each_member's_sign": {"agree": 6, "disagree": 0}, "on_each_pair's_order": {"agree": 14, "disagree": 0, "too_close_to_tell": 1}, "mean_difference": 0.0167, "mean_absolute_difference_as_percent_of_the_mean_size": 2.8, "mean_absolute_difference_in_changes_between_members_as_percent_of_their_mean_size": 3.7}, "CCSD(T) against ωB97M-V": {"on_each_member's_sign": {"agree": 6, "disagree": 0}, "on_each_pair's_order": {"agree": 13, "disagree": 0, "too_close_to_tell": 2}, "mean_difference": -0.035, "mean_absolute_difference_as_percent_of_the_mean_size": 3.1, "mean_absolute_difference_in_changes_between_members_as_percent_of_their_mean_size": 4.5}}}]}